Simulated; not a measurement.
{"formula": "CdS", "space_group": "F-43m", "property": "point defect", "of": {"defect": "Ag on Cd's site"}, "method": {"name": "HSE06 supercell at one k-point, with the atoms relaxed from where r²SCAN left them after a search in PBEsol, and corrected for its size, with r²SCAN's changes of energy in a larger supercell of 128 atoms", "program": "VASP 6.6.1, with our DFT code for the band gap and the permittivities, and pydefect 0.10.1 for the correction", "known_error": "Only two deep acceptors' levels were checked, which were 0.06 and 0.13 eV deeper than measured; it binds localised holes less deeply than our study in r²SCAN, by up to 2 eV in the widest gaps; those tests had no larger supercell and no relaxation in the hybrid."}, "notes": ["Where Ag has a partly filled d or f shell, its levels are less sure, since its starting structures and spins are r²SCAN's, and a hybrid too can misplace such a shell.", "Only the nearest neighbours are listed, so longer bonds may be left out.", "The remaining notes are on the crystal's structure and ground state.", "The gap in r²SCAN is typically 20 to 30% too narrow, by our tests."], "caution": "Some of these results are doubtful; see the notes after them.", "values": {"host_band_gap_eV": 2.11, "stable_charges": null, "transition_levels": [{"charges": "+1/0", "above_valence_band_eV": null, "below_conduction_band_eV": null}, {"charges": "0/-1", "above_valence_band_eV": null, "below_conduction_band_eV": null}]}, "structure": {"cell": {"a": 5.878}, "sites": [["Cd", "4a", 0, 0, 0], ["S", "4c", 0.25, 0.25, 0.25]], "relaxed_in": "r²SCAN", "starting_structure": "a measured one from the Crystallography Open Database"}, "ground_state": {"method": "r²SCAN", "program": "our DFT code", "energy_above_hull_meV_per_atom": 0, "magnetic_order": "none"}, "notes_on_the_results": {"notes": ["Charges from +3 to −3 were calculated, in a supercell of 54 atoms whose images lie 12.5 Å apart. There, at one mean-value k-point, away from Γ, VASP relaxed 23 defect structures with PBEsol, and then, with r²SCAN, the best at each charge that the defect held. A relaxation stops, often at its first step in the second functional, once it is predicted to gain under 4 meV more in the first or 8 meV in the second, and that gain is counted. One that runs out of steps may have up to 50 meV left. The size correction (after Kumagai and Oba) uses a static permittivity of 9.1.", "VASP then relaxed the perfect cell and six of the defect's structures in HSE06, on the same lattice. The perfect cell's atoms hardly moved. The valence-band top is the perfect cell's highest level, moved by r²SCAN's step from its k-point to the true top, and the gap of 2.1 eV is HSE06's by our DFT code.", "With r²SCAN, VASP also relaxed the states that are stable or nearly so in a larger supercell, of 128 atoms whose images lie 16.6 Å apart, and corrected them likewise. That changed their energies by +0.05 eV at 0 and −0.01 eV at −1. HSE06 wasn't run in that cell, and its energies at those charges are given the same changes.", "As the Fermi level rises through the gap, the defect's charge seems to go from +1 to 0, then −1. (+1/0) isn't settled: at a charge of 0, the study in r²SCAN, with self-interaction taken out, traps its hole, and the hybrid binds it less than that study does, and by under 0.6 eV if at all, starting from a structure from that study. The charge of +1 may not be stable at all, since the state at a charge of 0 may lie lower. (0/−1) isn't settled: at a charge of 0, the study in r²SCAN, with self-interaction taken out, traps its hole, and the hybrid binds it less than that study does, and by under 0.6 eV if at all, starting from a structure from that study. Whatever that state's energy, the charges +1 and −1 cross 0.40 eV above the valence-band top and 1.71 eV below the conduction-band bottom, so the acceptor level is at least that deep.", "Counting from the valence-band top, the study from r²SCAN's energies, in the same gap, has (0/−1) at 0.91 eV. That study's energy at a charge of 0 isn't plain r²SCAN's, whose self-interaction tends to spread a carrier. The trapped hole's energy is taken from its orbital, as calculated in the same structure without that carrier.", "At a charge of −1, it has 4 S at 2.54 to 2.58 Å, where Cd had 4 S at 2.55 Å. At a charge of +1, it has 4 S at 2.41 to 2.84 Å, where Cd had 4 S at 2.55 Å, and lies 0.9 Å off the site, and 2 S atoms have moved 1.0 to 1.1 Å off their sites.", "The defect's own relaxation in HSE06 gained 0.03 eV at +3, 0.06 eV at +2, 0.01 eV at +1 and 0.02 eV at −1. With self-interaction taken out, the study in r²SCAN traps a hole 0.91 eV from the valence-band top, at a charge of 0. Methods can differ by half an eV or more on such a carrier, even on one structure.", "These further numbers aren't settled. A state at a charge of 0 isn't counted, since a carrier is bound less than in r²SCAN with its self-interaction taken out. If it is counted, then by HSE06's own states, at +3, +2, +1, 0 and −1, (+1/0) lies 0.21 eV above the valence-band top, and (0/−1) lies 0.59 eV above the valence-band top.", "No starting structure put a second hole into the first one's distortion, so a state with two may lie lower than any here, which would deepen its level or add one.", "Another form of this crystal is 3 meV per atom lower, so this one may be unstable to a distortion that this supercell can't hold."]}, "run_times": {"this_property": ["Our DFT code, r²SCAN single point (2 atoms, 6×6×6 k-mesh): 3 s on 4 vCPUs (AMD EPYC).", "Our DFT code, HSE06 single point (2 atoms, 6×6×6 k-mesh): 4 s on 16 vCPUs (AMD EPYC).", "Our DFT code, r²SCAN single point with band energies (2 atoms, 7×7×7 k-mesh, bands at 4 k-points): 4 s on 4 vCPUs (AMD EPYC).", "Our DFT code, r²SCAN DFPT Γ-point phonons, permittivity and Born charges with their ground state (2 atoms, 7×7×7 k-mesh, 9×9×9 k-mesh for the density and further k-points of its own for the field's response): 11 s on 4 vCPUs (AMD EPYC).", "pydefect, finite-size charge corrections, 36 runs: 2 to 3 s each on 4 vCPUs, summing to 80 s.", "Its runs, timed or not, include those on the perfect crystal, and the semilocal search for the defect's structures."]}}